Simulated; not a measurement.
{"formula": "NaMn6(P3O10)(P2O7)2", "space_group": "P2_1/m", "property": "altermagnetism and spin splitting", "method": {"name": "r²SCAN+U (U = 1.7 eV on Mn)", "program": "dft", "known_error": "Its classing of a given order agreed with a second analysis for all 137 antiferromagnets in our tests, so it is as sure as the calculated order and structure."}, "notes": ["These values belong to the calculated collinear order, which may well not be the real one, and another order would have others.", "The remaining notes are on the crystal's structure and ground state.", "In our tests on oxides of divalent Mn or Ni, the gap in r²SCAN with a U was mostly too narrow, by up to 1.8 eV.", "r²SCAN+U can choose the wrong magnetic order, or give one to a crystal that really has none."], "caution": "The crystal's structure or ground state is in some doubt; see the notes after the results.", "structure": {"cell": {"a": 5.37, "b": 26.681, "c": 6.585, "beta": 107.34}, "sites": [["Na", "2e", 0.2301, 0.25, 0.4326], ["Mn", "4f", 0.1236, 0.6833, 0.2795], ["Mn", "4f", 0.1836, 0.5441, 0.6853], ["Mn", "4f", 0.2116, 0.0982, 0.0863], ["P", "2e", 0.4599, 0.25, 0.9132], ["P", "4f", 0.2463, 0.6679, 0.8064], ["P", "4f", 0.2884, 0.5245, 0.2048], ["P", "4f", 0.316, 0.1103, 0.6146], ["O", "2e", 0.1748, 0.25, 0.7871], ["O", "2e", 0.6464, 0.25, 0.781], ["O", "4f", 0.0673, 0.6651, 0.9473], ["O", "4f", 0.1187, 0.6943, 0.5989], ["O", "4f", 0.1265, 0.548, 0.9969], ["O", "4f", 0.1378, 0.5211, 0.367], ["O", "4f", 0.1422, 0.0956, 0.3943], ["O", "4f", 0.1545, 0.1224, 0.7651], ["O", "4f", 0.386, 0.6193, 0.7901], ["O", "4f", 0.4125, 0.0253, 0.1749], ["O", "4f", 0.4616, 0.0592, 0.7054], ["O", "4f", 0.4937, 0.6511, 0.3901], ["O", "4f", 0.4946, 0.7035, 0.9335]], "relaxed_in": "r²SCAN+U (U = 1.7 eV on Mn)", "starting_structure": "a measured one from the Crystallography Open Database"}, "values": {"is_altermagnet": false, "largest_spin_moment_within_a_sphere_μB": 4.27, "best_other_order_less_best_altermagnet_meV_per_magnetic_atom": -1.0}, "ground_state": {"method": "r²SCAN+U", "program": "dft", "energy_above_hull_meV_per_atom": 0, "magnetic_order": "antiferromagnetic", "kind_of_order_is_decided_in_this_method": false}, "notes_on_the_results": {"notes": ["In the calculated order, spins are parallel out to 3.28 Å, and opposed in all of the Mn1–Mn3 pairs at 3.41 Å and in none of the Mn2–Mn3 pairs at 3.46 Å. An element's sites are numbered as they come in the structure. The real crystal's pattern can be another.", "It isn't an altermagnet, since an inversion takes one spin's atoms to the other's, which makes the two spins' bands the same at every k-point. Of the orders that were searched, the best altermagnet lies 1 meV per Mn higher. That compares the best order of each sort on the structure and k-points of the search's rougher runs, and so leaves out what each gains by relaxing.", "The remaining notes are on the crystal's structure and ground state.", "The magnetic order is undecided, since the lowest states are too close to rank with confidence.", "The gap depends on the order: in r²SCAN+U and on the same k-points, another state, with a net moment of 5.0 μB per formula unit, has a gap that is 0.16 eV narrower."]}}